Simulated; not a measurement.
{"fragment": "NH", "formula": "HN", "face": "Ru(0001)", "about": "Part of a network of reactions for the thermal atomic layer deposition of Ru on itself. The slab was cut from the crystal at rev-vdW-DF2's lattice (a = 2.711, c = 4.276 Å), and is 6.4 Å thick, with its lowest 50% of atoms held. In rev-vdW-DF2's tests of this slab with Cl, CO and an adatom, a finer k-mesh than the energies' moved an energy of adsorption by up to 0.01 eV (0.5%), a wider cell (where the site was the same) by 0.01 eV (0.6%), and more held layers by 0.07 eV (3.3%), where the percentages are of those energies' mean size.", "method": "Plane-wave PAW DFT. rev-vdW-DF2 made the structures and vibrations, from starts that learned potentials proposed, and r²SCAN+rVV10, optB88-vdW and RPBE are single points on those structures. optB88-vdW is close kin to rev-vdW-DF2, so their agreement shows little, and RPBE has no dispersion, so it binds large fragments too weakly. A star marks what is adsorbed. Each fragment is alone in its cell on a clean face, where a film that grows is crowded and rough. Energies are electronic, with no zero-point energy unless they say so. The slab is Ru64, with its lowest 32 atoms held, in a cell of 1.02 nm² by 22.5 Å, with a dipole correction. Its k-mesh is 2×2 shifted for structures and 3×3 shifted for energies, which are extrapolated from a Gaussian smearing of 0.2 eV. Each energy had a search for lower electronic states. rev-vdW-DF2's also tested for a magnet, and the other methods have spin only where it found one. Free molecules and solids were relaxed in rev-vdW-DF2 too, in cells and meshes of their own, and each method has one cutoff for them and the slab. Atoms count as bonded within 1.22 times the sum of their covalent radii plus 0.1 Å, and hollows of different stacking aren't told apart. Wavenumbers are with the slab held still, so by the reduced mass the stretch of a bond to one of its atoms is too low, by up to about half where that atom is much the lighter.", "search": "The learned potential PET-MAD relaxed 32 starts, which were made by docking it at random sites. It then tried 16 changes to the lowest. Another learned potential relaxed 48 more starts. DFT relaxed 2 of the proposed structures.", "known_errors": ["Against 9 binding energies of H, O and small molecules on Ru, Rh and Ir, derived from measurements, the mean absolute error was 0.33 eV (29% of the mean size) in rev-vdW-DF2, 0.49 (43%) in r²SCAN+rVV10, 0.33 (29%) in optB88-vdW and 0.29 (25%) in RPBE. In rev-vdW-DF2, all of them were too strong. RPBE's error is mostly that of NH₃ and two alkanes, which it binds too weakly or not at all. In rev-vdW-DF2, 7 differences between them of over 0.2 eV (0.61 on average) were 25% off, and 100% had the right sign. So rev-vdW-DF2 missed our pass mark (0.2 eV and 25%, with differences under 50% off and 85% right in sign). Trends between faces are barely tested. No measured case had a halogen, a precursor or a large ligand, or was on Mo or a compound.", "A random 75 early fragments were searched again, about three times as hard and from another seed. In rev-vdW-DF2 that found a state over 0.1 eV lower (3% of a mean formation energy) in 6 of them, by at most 0.8 eV. The larger ones among them had had about 50 to 65 starts on PET-MAD, where later ones have 112."], "formation_energy_eV": {"reaction": "NH3(g) → NH* + H2(g)", "rev-vdW-DF2": -0.81, "r²SCAN+rVV10": -0.86, "optB88-vdW": -0.8, "RPBE": -0.26, "range": "0.60 eV, 88% of their mean size (0.06 eV without RPBE)", "signs": "agree"}, "in_rev-vdW-DF2": {"bonded": "N to 3 Ru", "bonds_to_the_slab_Å": {"N1–Ru(s)": [2.01, 2.01, 2.01]}, "own_bonds_Å": {"N1–H2": 1.03}, "bader_charge_e": -0.64, "bader_charges_e": {"N1": -1.04, "H2": 0.4}, "work_function_eV": {"clean": 5.3, "with_it": 4.99}, "d_band_centre_of_the_bonded_atoms_when_clean_eV": -1.46, "largest_move_of_a_slab_atom_Å": 0.12, "wavenumbers_cm-1": "425 426 517 712 715 3351", "poses_and_their_eV_above_it_on_the_structures_mesh": [["N to 3 Ru", 0.0], ["N to 3 Ru", 0.31]], "structure_Å": "N1 0.00 0.00 1.21; H2 0.00 0.00 2.23; Ru(s) -1.44 -0.83 0.08; Ru(s) 0.00 1.66 0.08; Ru(s) 1.44 -0.83 0.07"}, "run_times": ["a search for a fragment's poses with the learned potential PET-MAD (66 atoms): 71 s on 16 vCPUs (AMD EPYC).", "relaxations with a learned potential, and not DFT (66 atoms): 6 s on one shared H100.", "rev-vdW-DF2 relaxation of a slab, 3 runs (64 to 66 atoms): 29 to 62 s each on 16 vCPUs (AMD EPYC).", "rev-vdW-DF2 single point on a slab, with a search for lower electronic states, 3 runs (64 to 66 atoms): 16 to 310 s each on 16 vCPUs (AMD EPYC).", "r²SCAN+rVV10 single point on a slab, with a search for lower electronic states, 2 runs (64 to 66 atoms): 107 to 130 s each on 16 vCPUs (AMD EPYC).", "optB88-vdW single point on a slab, with a search for lower electronic states, 2 runs (64 to 66 atoms): 32 to 35 s each on 16 vCPUs (AMD EPYC).", "RPBE single point on a slab, with a search for lower electronic states, 2 runs (64 to 66 atoms): 24 to 28 s each on 16 vCPUs (AMD EPYC).", "rev-vdW-DF2 force constants of an adsorbate by finite differences in the DFT code (66 atoms): 118 s on 16 vCPUs (AMD EPYC)."]}